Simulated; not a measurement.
{"material": "amorphous SiO₂/largely crystalline HfO₂ with an oxide layer of 50% Li and 50% Lu", "family": "dipole layers between amorphous silica and largely crystalline hafnia", "design": {"dopant": "Li", "codopant": "Lu", "share": 50}, "added_cations_1e14_per_cm2": {"Li": 3.63, "Lu": 3.63}, "method": "Learned potentials made this structure. NEP89 quenched the two films, and PET-MAD relaxed them, and then, with every mass set to 25 u, melted the middle of the stack at 5000 K, held it at 3200 K for 4.5 ps, cooled it to 1400 K in 9 ps and then to 100 K, and relaxed it. r²SCAN at 500 eV (PAW, Γ point, dipole correction) then relaxed it for up to 12 steps, towards 0.12 eV/Å. Atoms tagged 0 stayed where the potentials put them, and those tagged 2 moved as one body. The undoped stacks' and crystalline oxides' values were calculated beforehand in the DFT code, with the same PAW files. A threshold shift is the vacuum step of a blank, which is the same stack with a layer of HfO₂, less this stack's.", "check_against_measurements": "This method missed its check: for six elements, differences between mean shifts were 0.32 V off, where 0.25 was allowed and predicting no change gives 0.44. That supports a large change's direction, and not its size. The other quantities are unchecked. No measured shift was compared for Li. No measured shift was compared for Lu.", "limits": "There is no silicon channel, gate metal or fixed charge, and the layer was put at the interface by hand. The potentials have no explicit long-range electrostatics. PET-MAD's energies favour large dipoles more than r²SCAN's do, so it probably exaggerates differences between layers. The slab's free faces can set its gap. The melt's height is fixed by an assumed volume for each oxide, which the added thickness mostly repeats.", "note": "This is one small glass. Its step scatters from glass to glass by 0.6 to 1.2 V, depending on the layer, so only the mean of many is a prediction. A state's shares are as the DFT code divides it among the atoms, and another division would give other shares.", "zero_of_the_shifts": "The blank only adds HfO₂ to HfO₂, which should shift nothing, yet its vacuum step lies 0.26 ± 0.05 V from that of the stack with no layer, for an unknown cause. So the zero of these shifts is unsure by about that much, and those from the blank were mostly more negative than the measured ones.", "threshold_shift_of_all_cells_V": {"mean": -0.632, "standard_error": 0.084, "cells": 128, "mean_from_the_stack_with_no_layer": -0.367}, "r2SCAN": {"vacuum_step_hafnia_less_silica_eV": -1.458, "slab_gap_eV": 3.801, "highest_filled_state_shares": {"O": 0.87, "Si": 0.0, "Hf": 0.01, "Li": 0.0, "Lu": 0.12}, "lowest_empty_state_shares": {"O": 0.42, "Si": 0.0, "Hf": 0.57, "Li": 0.01, "Lu": 0.0}, "threshold_shift_V": 0.168, "largest_force_left_eV_per_angstrom": 0.099, "dopants": {"Li": {"effective_coordination_number": 3.42, "oxygen_bond_angstrom": 2.007, "share_of_its_oxygens_on_Si": 0.21, "share_of_its_oxygens_on_Hf": 0.86}, "Lu": {"effective_coordination_number": 4.27, "oxygen_bond_angstrom": 2.152, "share_of_its_oxygens_on_Si": 0.41, "share_of_its_oxygens_on_Hf": 0.71}}, "Si_O_Si_bridges": 44, "oxygens_on_one_Si": 8, "O_O_bonds": 0}, "structure_from_the_learned_potentials": {"cell_angstrom": [10.5, 10.5, 28.0], "elements": "O O O Si O Si Si Si Si O O O Si O O Si O O Si O Si O O Si O Si O Si O Si O O O O O Si O O Si O Si O O O O O O Si O O O O O O O Si O Si Si Si Si O Si O O O O O Si O O O O Hf O Hf Hf O O O O O O O O O Hf Hf O O O Hf O Hf O O O O Hf O Hf O O O Hf O Hf Hf O O O O Hf Hf Hf O Hf Hf O Hf O O O Hf Hf Hf O O O Hf O Hf O O O O O O O O Hf O O O Li Lu Lu O O O O O O Lu Li Lu Li Li O O", "tags": "1010011110010111110000110000100011111101010100100001000111101011010101002212212212222111212111222221221121112122122111121111221212211121211112221111111111111111", "positions_angstrom": [[2.705, 5.246, 10.186], [8.64, 5.703, 7.485], [2.234, 9.784, 9.014], [5.654, 4.928, 6.675], [6.681, 10.021, 8.784], [5.876, 0.914, 9.076], [2.118, 3.581, 13.512], [3.769, 5.072, 11.383], [1.543, 4.77, 9.179], [6.353, 4.644, 8.121], [8.553, 8.902, 7.366], [1.584, 2.625, 12.28], [1.719, 0.686, 8.466], [6.579, 3.303, 12.617], [10.337, 5.883, 11.635], [9.153, 10.248, 11.385], [4.514, 0.441, 9.85], [0.014, 0.507, 11.782], [2.967, 1.622, 5.896], [2.766, 3.223, 5.585], [8.082, 9.222, 8.864], [2.188, 3.916, 7.954], [6.523, 8.22, 11.634], [1.348, 1.334, 11.368], [8.873, 7.211, 5.337], [7.969, 4.474, 8.331], [9.904, 9.843, 5.325], [2.728, 4.519, 6.539], [0.843, 4.331, 14.151], [0.227, 0.651, 5.866], [0.451, 7.987, 6.707], [4.494, 1.259, 5.403], [9.3, 3.67, 12.182], [7.946, 0.328, 12.238], [8.405, 4.641, 9.88], [2.803, 8.31, 9.349], [1.385, 1.595, 9.765], [8.362, 10.423, 16.912], [8.563, 2.838, 5.943], [2.526, 0.298, 11.699], [8.208, 5.837, 5.914], [6.485, 2.018, 10.134], [2.876, 1.287, 7.491], [4.847, 1.473, 12.139], [8.455, 3.114, 7.557], [5.592, 3.574, 5.809], [3.034, 4.727, 12.775], [9.53, 8.482, 6.153], [0.432, 0.506, 7.482], [6.58, 5.996, 5.866], [1.726, 0.815, 5.204], [1.974, 7.864, 10.654], [4.114, 5.325, 6.8], [0.811, 6.047, 8.493], [7.326, 1.817, 5.528], [8.008, 7.592, 11.399], [4.414, 9.286, 12.09], [4.092, 0.227, 11.412], [4.957, 7.979, 11.263], [1.43, 6.865, 7.241], [5.726, 2.726, 11.43], [1.761, 5.754, 6.09], [9.71, 4.55, 10.875], [0.385, 3.952, 9.943], [8.563, 4.352, 5.258], [4.594, 6.453, 11.688], [5.712, 1.647, 7.642], [4.405, 8.185, 9.75], [5.797, 2.002, 6.071], [9.039, 10.2, 9.766], [2.737, 7.598, 7.871], [9.898, 2.016, 5.562], [8.242, 3.067, 20.982], [9.716, 10.066, 22.367], [4.875, 2.28, 17.046], [9.718, 3.066, 22.367], [1.879, 8.316, 21.264], [6.884, 8.372, 18.979], [0.512, 4.814, 22.735], [2.992, 6.566, 20.979], [0.643, 9.957, 16.63], [5.713, 6.568, 20.785], [8.571, 1.318, 22.795], [3.32, 4.816, 22.793], [8.24, 6.569, 20.983], [4.883, 7.358, 14.602], [6.582, 1.204, 16.703], [5.886, 6.474, 18.637], [0.511, 8.317, 22.738], [9.913, 4.337, 17.824], [5.712, 10.066, 20.786], [5.124, 9.804, 18.72], [4.302, 5.356, 18.311], [2.692, 6.578, 18.508], [0.466, 3.066, 20.779], [5.76, 1.316, 22.742], [2.994, 3.066, 20.979], [8.572, 8.318, 22.796], [4.466, 3.065, 22.369], [4.324, 7.895, 18.666], [7.129, 1.318, 21.271], [3.319, 1.317, 22.792], [1.732, 8.35, 19.16], [7.981, 6.379, 12.484], [7.131, 4.817, 21.269], [8.084, 7.793, 9.748], [7.72, 8.48, 16.804], [0.582, 7.982, 15.782], [0.463, 10.065, 20.78], [1.273, 2.214, 16.842], [0.464, 6.567, 20.78], [8.572, 4.819, 22.795], [9.658, 5.193, 13.616], [7.127, 8.318, 21.272], [1.881, 4.815, 21.264], [8.04, 2.615, 16.845], [8.156, 4.581, 17.146], [1.354, 10.248, 18.557], [1.813, 8.574, 14.223], [4.463, 10.066, 22.37], [9.289, 8.63, 11.864], [6.572, 0.869, 18.864], [6.69, 1.138, 14.716], [9.916, 1.181, 16.441], [1.88, 1.317, 21.263], [9.716, 6.567, 22.367], [2.201, 7.22, 16.665], [5.761, 4.816, 22.739], [2.047, 1.507, 19.255], [4.464, 6.565, 22.369], [5.715, 3.066, 20.785], [3.185, 1.626, 16.248], [4.715, 3.861, 10.877], [5.819, 9.682, 16.858], [3.318, 8.316, 22.791], [7.085, 4.831, 18.957], [0.511, 1.317, 22.735], [9.761, 1.715, 14.634], [1.816, 4.788, 19.112], [9.508, 7.679, 16.975], [0.714, 3.073, 18.669], [2.991, 10.067, 20.98], [8.24, 10.067, 20.983], [5.759, 8.316, 22.744], [4.998, 3.431, 18.879], [3.658, 8.712, 15.396], [0.874, 7.792, 12.402], [6.891, 6.46, 16.834], [7.58, 8.398, 14.867], [10.308, 6.976, 14.205], [3.274, 10.352, 17.754], [3.84, 0.287, 15.037], [3.032, 2.814, 14.598], [6.71, 6.578, 14.383], [7.015, 9.885, 13.8], [8.131, 2.084, 13.395], [8.459, 0.253, 18.902], [4.917, 1.54, 14.019], [10.106, 1.221, 18.574], [8.247, 4.916, 15.053]]}, "structure_after_r2SCAN": {"cell_angstrom": [10.5, 10.5, 28.0], "elements": "O O O Si O Si Si Si Si O O O Si O O Si O O Si O Si O O Si O Si O Si O Si O O O O O Si O O Si O Si O O O O O O Si O O O O O O O Si O Si Si Si Si O Si O O O O O Si O O O O Hf O Hf Hf O O O O O O O O O Hf Hf O O O Hf O Hf O O O O Hf O Hf O O O Hf O Hf Hf O O O O Hf Hf Hf O Hf Hf O Hf O O O Hf Hf Hf O O O Hf O Hf O O O O O O O O Hf O O O Li Lu Lu O O O O O O Lu Li Lu Li Li O O", "tags": "1010011110010111110000110000100011111101010100100001000111101011010101002212212212222111212111222221221121112122122111121111221212211121211112221111111111111111", "positions_angstrom": [[2.668, 5.289, 10.155], [8.64, 5.703, 7.485], [2.231, 9.783, 9.004], [5.654, 4.928, 6.675], [6.681, 10.021, 8.784], [5.873, 0.914, 9.062], [2.123, 3.628, 13.439], [3.757, 5.112, 11.314], [1.53, 4.765, 9.158], [6.353, 4.644, 8.121], [8.553, 8.902, 7.366], [1.59, 2.657, 12.223], [1.719, 0.686, 8.466], [6.523, 3.407, 12.519], [10.365, 5.857, 11.542], [9.16, 10.254, 11.321], [4.496, 0.45, 9.81], [0.013, 0.5, 11.752], [2.967, 1.622, 5.896], [2.766, 3.223, 5.585], [8.082, 9.222, 8.864], [2.188, 3.916, 7.954], [6.534, 8.228, 11.631], [1.347, 1.34, 11.354], [8.873, 7.211, 5.337], [7.969, 4.474, 8.331], [9.904, 9.843, 5.325], [2.728, 4.519, 6.539], [0.844, 4.347, 14.105], [0.227, 0.651, 5.866], [0.451, 7.987, 6.707], [4.494, 1.259, 5.403], [9.312, 3.64, 12.098], [7.906, 0.342, 12.086], [8.386, 4.637, 9.869], [2.846, 8.328, 9.318], [1.388, 1.596, 9.755], [8.3, 10.368, 16.62], [8.563, 2.838, 5.943], [2.52, 0.299, 11.684], [8.208, 5.837, 5.914], [6.473, 2.043, 10.097], [2.876, 1.287, 7.491], [4.802, 1.55, 12.06], [8.455, 3.114, 7.557], [5.592, 3.574, 5.809], [3.024, 4.787, 12.71], [9.53, 8.482, 6.153], [0.432, 0.506, 7.482], [6.58, 5.996, 5.866], [1.726, 0.815, 5.204], [2.053, 7.866, 10.628], [4.114, 5.325, 6.8], [0.811, 6.047, 8.493], [7.326, 1.817, 5.528], [8.005, 7.591, 11.346], [4.454, 9.334, 12.049], [4.081, 0.264, 11.374], [4.967, 8.01, 11.227], [1.43, 6.865, 7.241], [5.68, 2.787, 11.34], [1.761, 5.754, 6.09], [9.716, 4.533, 10.805], [0.368, 3.913, 9.872], [8.563, 4.352, 5.258], [4.625, 6.468, 11.613], [5.712, 1.647, 7.642], [4.451, 8.221, 9.704], [5.797, 2.002, 6.071], [9.088, 10.19, 9.705], [2.737, 7.598, 7.871], [9.898, 2.016, 5.562], [8.18, 3.008, 20.645], [9.654, 10.008, 22.029], [4.834, 2.227, 16.849], [9.655, 3.008, 22.029], [1.816, 8.257, 20.926], [6.812, 8.311, 18.659], [0.449, 4.756, 22.397], [2.929, 6.507, 20.642], [0.577, 9.926, 16.371], [5.65, 6.509, 20.448], [8.508, 1.259, 22.458], [3.257, 4.758, 22.456], [8.178, 6.511, 20.646], [4.806, 7.379, 14.392], [6.534, 1.156, 16.457], [5.813, 6.413, 18.312], [0.449, 8.258, 22.4], [9.857, 4.314, 17.532], [5.649, 10.008, 20.448], [5.064, 9.732, 18.418], [4.247, 5.285, 17.978], [2.638, 6.503, 18.206], [0.403, 3.007, 20.441], [5.698, 1.257, 22.405], [2.932, 3.008, 20.641], [8.509, 8.26, 22.458], [4.403, 3.006, 22.032], [4.261, 7.836, 18.331], [7.067, 1.259, 20.933], [3.256, 1.258, 22.455], [1.673, 8.288, 18.835], [7.993, 6.328, 12.342], [7.068, 4.759, 20.932], [8.06, 7.79, 9.71], [7.668, 8.429, 16.523], [0.542, 7.957, 15.593], [0.4, 10.006, 20.442], [1.19, 2.188, 16.537], [0.401, 6.508, 20.443], [8.51, 4.76, 22.457], [9.655, 5.165, 13.507], [7.065, 8.259, 20.935], [1.818, 4.756, 20.926], [8.006, 2.552, 16.578], [8.09, 4.511, 16.891], [1.28, 10.187, 18.274], [1.763, 8.601, 14.069], [4.4, 10.007, 22.032], [9.274, 8.637, 11.804], [6.548, 0.802, 18.588], [6.593, 1.122, 14.485], [9.852, 1.142, 16.167], [1.817, 1.258, 20.925], [9.654, 6.508, 22.029], [2.151, 7.124, 16.388], [5.698, 4.757, 22.402], [2.007, 1.456, 18.909], [4.401, 6.506, 22.032], [5.653, 3.007, 20.447], [3.131, 1.591, 16.066], [4.664, 3.895, 10.761], [5.745, 9.64, 16.557], [3.256, 8.258, 22.454], [7.007, 4.773, 18.667], [0.449, 1.259, 22.397], [9.735, 1.676, 14.369], [1.771, 4.718, 18.786], [9.451, 7.66, 16.773], [0.652, 3.035, 18.348], [2.928, 10.008, 20.642], [8.177, 10.009, 20.645], [5.697, 8.258, 22.407], [4.967, 3.388, 18.544], [3.621, 8.742, 15.244], [0.865, 7.786, 12.292], [6.824, 6.402, 16.528], [7.521, 8.33, 14.594], [10.253, 6.966, 14.055], [3.208, 10.258, 17.445], [3.764, 0.317, 14.798], [3.082, 2.876, 14.49], [6.598, 6.507, 14.156], [6.873, 9.85, 13.546], [8.056, 2.106, 13.24], [8.419, 0.185, 18.599], [4.829, 1.663, 13.901], [10.041, 1.188, 18.294], [8.186, 4.825, 14.834]]}, "run_times": ["melt and quench of 2 cells with the learned potential PET-MAD, 64 runs (160 atoms): 1,886 to 5,383 s each on 4 vCPUs (AMD EPYC, Intel Xeon).", "r²SCAN relaxation, 128 runs (160 atoms): 102 to 1,441 s each on 16 vCPUs (AMD EPYC, Intel Xeon).", "HSE06 single point, 4 runs (160 atoms): 375 to 519 s each on 16 vCPUs (AMD EPYC)."]}